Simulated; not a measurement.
{"formula": "Eu3Bi4S9", "space_group": "Pnma", "property": "a calculation that gave no result", "of": {"calculation": "relaxation and ground state"}, "method": {"name": "r²SCAN+rVV10", "program": "dft"}, "structure": {"cell": {"a": 16.931, "b": 4.029, "c": 24.097}, "sites": [["Eu", "4c", 0.0563, 0.25, 0.2325], ["Eu", "4c", 0.1227, 0.25, 0.0579], ["Eu", "4c", 0.3208, 0.25, 0.1773], ["Bi", "4c", 0.0875, 0.25, 0.8977], ["Bi", "4c", 0.1712, 0.25, 0.508], ["Bi", "4c", 0.2576, 0.25, 0.8229], ["Bi", "4c", 0.4785, 0.25, 0.8872], ["S", "4c", 0.0492, 0.25, 0.706], ["S", "4c", 0.1264, 0.25, 0.3459], ["S", "4c", 0.2453, 0.25, 0.9643], ["S", "4c", 0.2555, 0.25, 0.5952], ["S", "4c", 0.3004, 0.25, 0.7223], ["S", "4c", 0.357, 0.25, 0.3063], ["S", "4c", 0.4265, 0.25, 0.0719], ["S", "4c", 0.4432, 0.25, 0.4691], ["S", "4c", 0.4457, 0.25, 0.6391]], "relaxed_in": null, "starting_structure": "a calculated one from the Open Quantum Materials Database"}, "notes_on_the_results": {"notes": ["It was stopped before it finished."]}, "run_times": {"relaxation_and_ground_state": ["The learned potential PET-OMat, first guess at the structure, which DFT may not use (64 atoms): 13 s on 4 vCPUs (Intel Xeon).", "r²SCAN+rVV10 single point, 14 runs (spin-polarised): from 47 s (64 atoms, 8 k-points) to 11 min (128 atoms, 12 k-points, light settings) on 16 vCPUs, summing to 61 min.", "r²SCAN+rVV10 relaxation (64 atoms, 28 k-points, spin-polarised, 7 steps): 4.4 min on 16 vCPUs (AMD EPYC).", "r²SCAN+rVV10 single point, 7 runs (64 atoms, 24 k-points, spin-polarised, light settings): 4.0 to 13 min each on 16 vCPUs (AMD EPYC), summing to 64 min.", "r²SCAN+rVV10 single point, 15 runs (64 atoms, 24 k-points, spin-polarised, light settings): 21 min to 2.3 h each on 32 vCPUs, summing to 20 h.", "r²SCAN+rVV10 single point, with its SCF unconverged, 26 runs (64 atoms, spin-polarised): from 12 min (24 k-points, light settings) to 2.6 h (72 k-points) on 16 vCPUs, summing to 17 h.", "Together these used 958 vCPU-hours."]}}